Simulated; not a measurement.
{"formula": "Sc2S2IBr", "space_group": "Pmm2", "property": "band gap", "method": {"name": "HSE06, without phonons or spin–orbit coupling, but for the values that name the coupling", "program": "dft", "known_error": "In our tests on 150 semiconductors to which it gave 1 to 4 eV, HSE06 missed the measured gap by 0.3 eV on average, and was up to about 1 eV too narrow in ionic ones."}, "notes": ["HSE06's band edges were sought on its k-mesh, at points where the ground state's bands lie at or near their edges, and where its own levels pointed to a narrower gap. So a place that symmetry doesn't fix is usually taken from those bands, and is only rough.", "The change that spin–orbit coupling makes to the gap is from HSE06 made self-consistent with it.", "In our tests on 16 gaps under 4 eV, HSE06 with the coupling was 0.2 eV narrower than measured on average, and it can be 1 eV narrower in an ionic crystal.", "Coordinates of k are in the reciprocal axes of the conventional cell."], "structure": {"cell": {"a": 3.828, "b": 5.082, "c": 8.449}, "sites": [["Sc", "1a", 0, 0, 0], ["Sc", "1d", 0.5, 0.5, 0.2396], ["S", "1b", 0, 0.5, 0.0358], ["S", "1c", 0.5, 0, 0.2048], ["I", "1b", 0, 0.5, 0.4912], ["Br", "1c", 0.5, 0, 0.7801]], "relaxed_in": "r²SCAN+rVV10", "starting_structure": "a calculated one from the Open Quantum Materials Database"}, "values": {"band_gap_eV": 2.69, "gap_type": "indirect", "valence_top_at": "Γ", "conduction_bottom_at": "near k = (0.5, 0.08, 0.02)", "least_direct_gap_eV": 2.75, "least_direct_gap_at": "Γ", "band_gap_with_spin_orbit_eV": 2.56, "least_direct_gap_with_spin_orbit_eV": 2.62}, "ground_state": {"method": "r²SCAN+rVV10", "program": "dft", "energy_above_hull_meV_per_atom": 3, "band_gap_eV": 2.02, "band_gap_with_spin_orbit_eV": 1.91, "magnetic_order": "none"}, "run_times": {"this_property": ["HSE06 single point with band energies, 2 runs (6 atoms, bands at 2 k-points): 8 s (30 k-points) and 12 s (64 k-points) on 16 vCPUs (AMD EPYC).", "HSE06+SOC single point with band energies (6 atoms, 30 k-points, bands at 2 k-points): 44 s on 16 vCPUs (AMD EPYC).", "Together these used 17 vCPU-minutes."]}}